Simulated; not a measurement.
{"formula": "WP2", "space_group": "Cmc2_1", "property": "phonon-limited electrical resistivity", "method": {"name": "Harmonic phonons and their coupling to the electrons by linear response in PBEsol, with spin–orbit coupling, and then the Boltzmann equation, whose result our own script scales to the converged plasma energy", "program": "dft", "known_error": "In our tests on 16 heavy metals it gave 0.6 to 1.3 times the measured resistivities, and typically 0.85 times."}, "notes": ["The mesh of phonons stands for a supercell 15 Å wide. The electrons' smearing of 0.4 eV, with which the phonons were calculated, can hide a weak charge-density wave. For the sums over the Fermi surface, the phonons and their coupling were interpolated onto a much denser mesh.", "The resistivity that is given without an axis is the inverse of the conductivity's mean over directions, the mean free path is a mean too, and the plasma energy a root mean square.", "In our tests on 19 superconductors, which were without spin–orbit coupling, λ in PBEsol missed the value inferred from experiment by a factor of 1.4 on average.", "It's in PBEsol since we don't run r²SCAN's linear response with spin–orbit coupling.", "The remaining notes are on the crystal's structure and ground state.", "A real form can lie above another if it is made at high pressure or temperature. DFT can also misrank two forms, as r²SCAN puts rutile above anatase, and hcp Co above bcc."], "caution": "Some of these results are doubtful; see the notes after them.", "values": {"resistivity_300K_microohm_cm": 38, "resistivity_by_axis_300K_microohm_cm": {"a": 38, "b": 54, "c": 30}, "resistivity_rise_300K_percent_per_K": 0.42, "resistivity_77K_microohm_cm": 3.5, "resistivity_of_8nm_wire_along_best_of_three_axes_300K_microohm_cm": 64, "current_weighted_mean_free_path_300K_nm": 15, "drude_lifetime_300K_fs": 25, "electronic_thermal_conductivity_by_wiedemann_franz_300K_W_per_m_K": 19, "plasma_energy_eV": 2.3, "plasma_energy_by_axis_eV": {"a": 2.3, "b": 1.9, "c": 2.5}, "root_mean_square_fermi_speed_1e6_m_per_s": 0.38, "states_of_both_spins_at_fermi_level_per_eV_per_atom": 0.2, "electron_phonon_coupling_lambda": 0.21, "transport_electron_phonon_coupling": 0.19, "phonon_energy_below_which_half_of_the_transport_coupling_lies_meV": 31, "phonon_energy_below_which_half_of_the_resistivity_at_77K_lies_meV": 19}, "structure": {"cell": {"a": 3.184, "b": 11.17, "c": 4.99}, "sites": [["W", "4a", 0, 0.0934, 0], ["P", "4a", 0, 0.2994, 0.1986], ["P", "4a", 0, 0.4308, 0.8815]], "relaxed_in": "r²SCAN", "starting_structure": "a measured one from the Crystallography Open Database"}, "ground_state": {"method": "r²SCAN", "program": "dft", "energy_above_hull_meV_per_atom": 15, "magnetic_order": "none"}, "notes_on_the_results": {"notes": ["The values aren't for the structure given, but for the one to which it relaxes again in PBEsol without spin–orbit coupling, where its volume is 2.1% smaller.", "The density of states is averaged over much less than 0.1 eV, and a mean over that range differs from it.", "In μΩ cm, the resistivity is 1207 times the transport coupling, λ_tr, over the square of the plasma energy in eV, times 0.87 for how fully 300 K excites the phonons, and times 0.96 for the rest: the current favours the states that scatter least, and the bands change within kT of the Fermi level. The rise with temperature and the value at 77 K are by Ziman's formula, which at 77 K lay 10 to 80% above the full Boltzmann equation in our tests.", "The wire is a square one along c, the best of three directions at right angles, whose walls scatter every electron diffusely. Wires in other directions may differ: in our two tests on cubic metals, they gave up to 7% more in NiAl, and about twice as much in ReO₃.", "The mean free path isn't scaled to the converged plasma energy, and its convergence with the mesh for the Fermi surface wasn't checked. With an eighth of the points on the mesh for the Fermi surface, the resistivity comes out within 1%, and the wire's differs by under 1%. The full mesh's density of states is within 3% of the converged one. The phonons' own mesh wasn't refined. At q = (0, 0, 0.5), q = (0, 1, 0.5) and q = (0.5, 0.5, 0.5) in the reciprocal axes of the cell that is given, where a distortion would double the primitive cell, the phonons are merely interpolated, so an instability there could be missed.", "The remaining notes are on the crystal's structure and ground state.", "The crystal lies 15 meV per atom above another structure of this formula, one from our own calculations in space group P-6m2."]}, "run_times": {"this_property": ["PBEsol single point, 2 runs (6 atoms): 3 s (135 k-points) and 10 s (1,080 k-points) on 4 vCPUs (AMD EPYC).", "PBEsol relaxation (6 atoms, 480 k-points, 7 steps): 8 s on 4 vCPUs (AMD EPYC).", "PBEsol+SOC DFPT electron–phonon coupling with its ground state, Boltzmann resistivity and Eliashberg equations (6 atoms, 288 k-points, 36-point q-mesh, 7,776-point fine k- and q-mesh): 56 min on 60 vCPUs (Intel Xeon).", "Together these used 57 vCPU-hours."]}}